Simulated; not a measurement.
{"formula": "ScCoAs2", "space_group": "P4/nmm", "property": "optical response and colour of a metal", "method": {"name": "r²SCAN", "program": "dft", "known_error": "In our tests on 21 metals, its reflectance near 633 nm missed the measured one by 4 percentage points in the median, but by 19 to 28 in copper, TiN and AuAl₂, and in an earlier test by 38 in VN."}, "notes": ["The spectrum is that of independent particles, without local fields or spin–orbit coupling. The free electrons' damping isn't calculated, but taken as 0.1 eV. The transitions between bands are smeared by 0.1 eV, and their lifetimes, which would smooth peaks and dips, are left out.", "A reflectance is a flat surface's at normal incidence, and the colour is that of its mirror reflection in daylight. They and ε are means over polarisations. The film is free-standing and has that mean ε, and the sunlight is AM1.5G. The sphere is far smaller than the wavelength, and a value for a range is a mean over photon energy.", "These are the figures of the magnetic order that is given, and can change much with that order. The plasma energy and colour can be far off if the moments are false.", "The lowest plasmon is taken as the first energy at which ε₁ rises through zero with an ε₂ under 2, or under 5 if that zero is sharp. The strongest peak of energy loss can lie far higher. Over 8 eV ε₁ often grazes zero, so the plasmon can be many eV wide, and another zero could have counted. Its energy hasn't been tested against measurement.", "The remaining notes are on the crystal's structure and ground state.", "r²SCAN puts the magnetic metals Cr, Fe and Co too low in energy beside many of their compounds, so one that has been made can seem unstable, most of all where that element is among its competing phases.", "r²SCAN can give a metal moments that are too large, or that the real one lacks, and can choose the wrong order."], "caution": "The crystal's structure or ground state is in some doubt; see the notes after the results.", "values": {"unscreened_plasma_energy_of_free_electrons_eV": 4.3, "least_unscreened_plasma_energy_over_polarisations_eV": 2.96, "polarisation_of_plasmon_and_onset": "across c", "lowest_plasmon_eV": 19.03, "interband_onset_eV": null, "reflectance_percent": {"450 nm": 50, "550 nm": 56, "633 nm": 60, "650 nm": 60}, "permittivity_at_633_nm": {"ε1": -7.2, "ε2": 17}, "interband_ε2": {"0.5 eV": 125, "0.75 eV": 73, "1 eV": 37, "1.25 eV": 27, "1.5 eV": 24, "2 eV": 16, "3 eV": 12, "5 eV": 7.6}, "plasmonic_quality_−ε1/ε2_at_633_nm": 0.43, "colour_CIELAB": {"L*": 80, "a*": 1, "b*": 6, "C*": 6}, "sunlight_absorbed_by_an_opaque_piece_percent": 38, "daylight_through_a_10_nm_film_percent": 29, "width_of_hyperbolic_range_eV": 0.0, "absorption_of_a_small_sphere_in_water_um2_per_um3": {"400 to 700 nm": 16, "700 to 1350 nm": 5.1}, "mean_interband_ε2_from_800_to_2500_nm": 51}, "structure": {"origin_choice": 2, "cell": {"a": 3.829, "c": 8.891}, "sites": [["Sc", "2c", 0.25, 0.25, 0.2609], ["Co", "2a", 0.75, 0.25, 0], ["As", "2b", 0.75, 0.25, 0.5], ["As", "2c", 0.25, 0.25, 0.8536]], "relaxed_in": "r²SCAN", "starting_structure": "a calculated one from the Alexandria database"}, "ground_state": {"method": "r²SCAN", "program": "dft", "energy_above_hull_meV_per_atom": 134, "magnetic_order": "ferromagnetic", "kind_of_order_is_decided_in_this_method": false}, "notes_on_the_results": {"notes": ["The free electrons' plasma energy is 4.30 eV (4.8 across c and 3.0 along c). The plasmon is given for light polarised across c, where the crystal conducts best. That polarisation's ε₁ first rises through zero at 5.32 eV, but with an ε₂ of 6.2 that is too damped to count as a plasmon. The lowest zero that is sharp, or has little loss, is the plasmon at 19.03 eV.", "For light polarised across c, the ε₂ of the transitions between bands is already over 1 at 0.3 eV, the lowest energy that is looked at, so no onset is given. A clear window, in which it stays under 1 just above the plasmon, is looked for only where the plasmon lies under 5 eV.", "At 633 nm, by axis, ε is −13 + 19i across c and 5.0 + 13i along c. Depending on the polarisation, it reflects 69% across c and 41% along c, a contrast of 28 points.", "The absorption of a small sphere of it in water has no strong, clear peak between 0.5 and 5 eV, but rises to 64 μm² per μm³ by 5 eV. The sphere's plasmon needs ε₁ near −3.5 and a small ε₂.", "From 1.47 eV to 4.72 eV, ε₁ is negative for one polarisation and positive for another, and that is the widest of several such stretches. But to count as hyperbolic it has to be larger in size than ε₂ in both, and no such range is 0.05 eV wide. Within that stretch it comes nearest at 2.52 eV, where ε is −6.3 + 13i across c and 5.3 + 11i along c.", "The remaining notes are on the crystal's structure and ground state.", "The magnetic order is undecided, since the lowest states are too close to rank with confidence."]}, "run_times": {"this_property": ["r²SCAN single point with independent-particle optics (8 atoms, 800 k-points, 400-point k-mesh for the optics, 122 bands, k·p interpolation between the k-points, spin-polarised): 3.3 min on 4 vCPUs (Intel Xeon)."]}}